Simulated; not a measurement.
{"material": "amorphous Zr₀.₈Hf₀.₂O₂ on GaN", "family": "amorphous insulators on GaN and silicon carbide", "design": {"channel": "GaN", "host": "Zr", "guest": "Hf", "share": 0.2, "nitrogen": 0}, "what": "one periodic stack of amorphous Zr₀.₈Hf₀.₂O₂ and GaN(0001), with two interfaces", "formula": "Ga120Hf7Zr28H18N120O79", "method": "Quenched from the melt with the learned potential PET-MAD, and partly relaxed in r²SCAN with the channel's inner planes held. The barriers use this stack's line-up, HSE06 edges for the channel, and dielectric-dependent PBE0 edges for the vibrating glass. The channel is two mirrored halves, whose backs are capped with hydrogen and face each other across a gap.", "check_against_measurements": {"summary": "Barriers for holes were compared with 18 photoemission values from three groups, mostly of simple oxides on GaN. A change of insulator within one group's values was 0.63 eV off, against 1.03 eV for predicting no change, but among the metal oxides alone it was hardly better than predicting no change. Barriers for electrons failed the same check (1.6 eV off, no better than no change), and oxynitrides, the interface's own dipole and the other properties are unchecked.", "properties": {"barrier for holes": {"bar": "missed, with an error in a change of 0.63 eV, where 0.5 was allowed and predicting no change gives 1.03", "least_change_taken_as_resolved": "0.65 eV"}}, "failed": {"barrier for electrons": "an error in a change of 1.63 eV, against a bar of 0.50 and 1.60 for predicting no change"}}, "caveats": ["The hybrid's gaps of these glasses can miss those of real films by about 2 eV either way. Silica's is 9.9 eV against a measured 8.9 (Afanas'ev and Stesmans, 2000), and MgO's barriers on GaN are 2.3 eV for holes and 0.1 for electrons, against a measured 1.2 and 2.8 (Supardan and colleagues, 2019)."], "caution": "Some of these results are doubtful; see the notes after them.", "against_photoemission": "This very pair wasn't compared. In the check's ZrO₂ on GaN, the insulator's conduction edge over the channel's valence edge is 0.32 eV below one group's measured value, and the barrier for holes is 0.75 eV above one group's measured value. This design may miss by another amount.", "quench_ps": 13.8, "barriers_ev": {"electrons": 1.269, "holes": 1.105}, "r2scan_gap_at_one_k_point_ev": 2.412, "largest_force_left_ev_angstrom": 0.049, "structure_from_learned_potential": {"lattice_angstrom": [[9.567, 5.524, 0.0], [-9.567, 5.524, 0.0], [0.0, 0.0, 44.643]], "sites_fractional": [["Ga", 0.0042, 0.5038, 0.6302], ["Ga", 0.168, 0.8379, 0.6264], ["Ga", 0.9981, 0.0045, 0.6273], ["Ga", 0.1662, 0.3317, 0.6279], ["Ga", 0.3352, 0.6698, 0.6287], ["Ga", 0.3368, 0.1694, 0.6265], ["Ga", 0.5031, 0.5015, 0.6308], ["Ga", 0.6666, 0.8323, 0.6276], ["Ga", 0.5025, 0.0047, 0.6281], ["Ga", 0.669, 0.3384, 0.6286], ["Ga", 0.8388, 0.6688, 0.6293], ["Ga", 0.8329, 0.1675, 0.6292], ["N", 0.1695, 0.6702, 0.6141], ["N", 0.3366, 0.0021, 0.6131], ["N", 0.169, 0.1684, 0.6131], ["N", 0.3365, 0.5008, 0.6152], ["N", 0.5005, 0.8364, 0.6142], ["N", 0.5022, 0.3381, 0.6141], ["N", 0.6688, 0.6653, 0.6152], ["N", 0.831, 0.0013, 0.6136], ["N", 0.6693, 0.1719, 0.6143], ["N", 0.8371, 0.502, 0.6145], ["N", 0.9988, 0.8365, 0.6137], ["N", 0.9998, 0.3346, 0.615], ["Ga", 0.167, 0.6666, 0.5704], ["Ga", 0.3341, 0.0001, 0.5698], ["Ga", 0.167, 0.167, 0.5699], ["Ga", 0.3343, 0.5, 0.571], ["Ga", 0.4997, 0.8337, 0.5704], ["Ga", 0.5007, 0.3347, 0.5704], ["Ga", 0.6668, 0.6658, 0.5709], ["Ga", 0.833, 0.0004, 0.5702], ["Ga", 0.6673, 0.1676, 0.5706], ["Ga", 0.8342, 0.5002, 0.5708], ["Ga", 0.9992, 0.8334, 0.5701], ["Ga", 0.9996, 0.3336, 0.5709], ["N", 0.0, 0.5, 0.556], ["N", 0.1667, 0.8333, 0.556], ["N", 0.0, 0.0, 0.556], ["N", 0.1667, 0.3333, 0.556], ["N", 0.3333, 0.6667, 0.556], ["N", 0.3333, 0.1667, 0.556], ["N", 0.5, 0.5, 0.556], ["N", 0.6667, 0.8333, 0.556], ["N", 0.5, 0.0, 0.556], ["N", 0.6667, 0.3333, 0.556], ["N", 0.8333, 0.6667, 0.556], ["N", 0.8333, 0.1667, 0.556], ["Ga", 0.0, 0.5, 0.5121], ["Ga", 0.1667, 0.8333, 0.5121], ["Ga", 0.0, 0.0, 0.5121], ["Ga", 0.1667, 0.3333, 0.5121], ["Ga", 0.3333, 0.6667, 0.5121], ["Ga", 0.3333, 0.1667, 0.5121], ["Ga", 0.5, 0.5, 0.5121], ["Ga", 0.6667, 0.8333, 0.5121], ["Ga", 0.5, 0.0, 0.5121], ["Ga", 0.6667, 0.3333, 0.5121], ["Ga", 0.8333, 0.6667, 0.5121], ["Ga", 0.8333, 0.1667, 0.5121], ["N", 0.1667, 0.6667, 0.4978], ["N", 0.3333, 1.0, 0.4978], ["N", 0.1667, 0.1667, 0.4978], ["N", 0.3333, 0.5, 0.4978], ["N", 0.5, 0.8333, 0.4978], ["N", 0.5, 0.3333, 0.4978], ["N", 0.6667, 0.6667, 0.4978], ["N", 0.8333, 1.0, 0.4978], ["N", 0.6667, 0.1667, 0.4978], ["N", 0.8333, 0.5, 0.4978], ["N", 0.0, 0.8333, 0.4978], ["N", 1.0, 0.3333, 0.4978], ["Ga", 0.1667, 0.6667, 0.454], ["Ga", 0.3333, 1.0, 0.454], ["Ga", 0.1667, 0.1667, 0.454], ["Ga", 0.3333, 0.5, 0.454], ["Ga", 0.5, 0.8333, 0.454], ["Ga", 0.5, 0.3333, 0.454], ["Ga", 0.6667, 0.6667, 0.454], ["Ga", 0.8333, 1.0, 0.454], ["Ga", 0.6667, 0.1667, 0.454], ["Ga", 0.8333, 0.5, 0.454], ["Ga", 0.0, 0.8333, 0.454], ["Ga", 1.0, 0.3333, 0.454], ["N", 0.0, 0.5, 0.4396], ["N", 0.1667, 0.8333, 0.4396], ["N", 0.0, 0.0, 0.4396], ["N", 0.1667, 0.3333, 0.4396], ["N", 0.3333, 0.6667, 0.4396], ["N", 0.3333, 0.1667, 0.4396], ["N", 0.5, 0.5, 0.4396], ["N", 0.6667, 0.8333, 0.4396], ["N", 0.5, 0.0, 0.4396], ["N", 0.6667, 0.3333, 0.4396], ["N", 0.8333, 0.6667, 0.4396], ["N", 0.8333, 0.1667, 0.4396], ["Ga", 0.0, 0.5, 0.3958], ["Ga", 0.1667, 0.8333, 0.3958], ["Ga", 0.0, 0.0, 0.3958], ["Ga", 0.1667, 0.3333, 0.3958], ["Ga", 0.3333, 0.6667, 0.3958], ["Ga", 0.3333, 0.1667, 0.3958], ["Ga", 0.5, 0.5, 0.3958], ["Ga", 0.6667, 0.8333, 0.3958], ["Ga", 0.5, 0.0, 0.3958], ["Ga", 0.6667, 0.3333, 0.3958], ["Ga", 0.8333, 0.6667, 0.3958], ["Ga", 0.8333, 0.1667, 0.3958], ["N", 0.1667, 0.6667, 0.3814], ["N", 0.3333, 1.0, 0.3814], ["N", 0.1667, 0.1667, 0.3814], ["N", 0.3333, 0.5, 0.3814], ["N", 0.5, 0.8333, 0.3814], ["N", 0.5, 0.3333, 0.3814], ["N", 0.6667, 0.6667, 0.3814], ["N", 0.8333, 1.0, 0.3814], ["N", 0.6667, 0.1667, 0.3814], ["N", 0.8333, 0.5, 0.3814], ["N", 0.0, 0.8333, 0.3814], ["N", 1.0, 0.3333, 0.3814], ["H", 0.3333, 1.0, 0.3586], ["H", 0.1667, 0.1667, 0.3586], ["H", 0.3333, 0.5, 0.3586], ["H", 0.5, 0.8333, 0.3586], ["H", 0.6667, 0.6667, 0.3586], ["H", 0.6667, 0.1667, 0.3586], ["H", 0.8333, 0.5, 0.3586], ["H", 0.0, 0.8333, 0.3586], ["H", 1.0, 0.3333, 0.3586], ["Ga", 0.0024, 0.4949, 0.9994], ["Ga", 0.1681, 0.8301, 0.9999], ["Ga", 0.0032, 0.997, 0.9998], ["Ga", 0.1714, 0.3331, 0.9986], ["Ga", 0.3354, 0.6637, 0.0016], ["Ga", 0.3341, 0.1608, 0.9975], ["Ga", 0.5062, 0.4978, 0.0023], ["Ga", 0.6677, 0.8339, 0.0012], ["Ga", 0.5064, 0.0029, 0.0029], ["Ga", 0.6698, 0.331, 0.0013], ["Ga", 0.8344, 0.662, 0.9992], ["Ga", 0.8366, 0.1654, 0.9988], ["N", 0.168, 0.6632, 0.0141], ["N", 0.3344, 0.9963, 0.0143], ["N", 0.1701, 0.166, 0.0131], ["N", 0.3375, 0.4976, 0.0146], ["N", 0.5002, 0.8317, 0.0155], ["N", 0.4999, 0.327, 0.0143], ["N", 0.6717, 0.6678, 0.0143], ["N", 0.8367, 0.0002, 0.0144], ["N", 0.674, 0.1685, 0.0155], ["N", 0.8368, 0.4976, 0.0145], ["N", 0.0005, 0.8287, 0.0141], ["N", 0.004, 0.3303, 0.0137], ["Ga", 0.1665, 0.6663, 0.058], ["Ga", 0.3329, 0.9998, 0.058], ["Ga", 0.1674, 0.1669, 0.0573], ["Ga", 0.3333, 0.4992, 0.0583], ["Ga", 0.5001, 0.833, 0.0588], ["Ga", 0.4994, 0.3314, 0.0581], ["Ga", 0.6681, 0.6673, 0.0583], ["Ga", 0.8342, 0.0008, 0.0579], ["Ga", 0.6686, 0.1674, 0.0587], ["Ga", 0.8341, 0.5, 0.058], ["Ga", 0.9998, 0.8327, 0.0578], ["Ga", 0.0005, 0.3327, 0.0576], ["N", 0.0, 0.5, 0.0725], ["N", 0.1667, 0.8333, 0.0725], ["N", 0.0, 0.0, 0.0725], ["N", 0.1667, 0.3333, 0.0725], ["N", 0.3333, 0.6667, 0.0725], ["N", 0.3333, 0.1667, 0.0725], ["N", 0.5, 0.5, 0.0725], ["N", 0.6667, 0.8333, 0.0725], ["N", 0.5, 0.0, 0.0725], ["N", 0.6667, 0.3333, 0.0725], ["N", 0.8333, 0.6667, 0.0725], ["N", 0.8333, 0.1667, 0.0725], ["Ga", 0.0, 0.5, 0.1164], ["Ga", 0.1667, 0.8333, 0.1164], ["Ga", 0.0, 0.0, 0.1164], ["Ga", 0.1667, 0.3333, 0.1164], ["Ga", 0.3333, 0.6667, 0.1164], ["Ga", 0.3333, 0.1667, 0.1164], ["Ga", 0.5, 0.5, 0.1164], ["Ga", 0.6667, 0.8333, 0.1164], ["Ga", 0.5, 0.0, 0.1164], ["Ga", 0.6667, 0.3333, 0.1164], ["Ga", 0.8333, 0.6667, 0.1164], ["Ga", 0.8333, 0.1667, 0.1164], ["N", 0.1667, 0.6667, 0.1307], ["N", 0.3333, 1.0, 0.1307], ["N", 0.1667, 0.1667, 0.1307], ["N", 0.3333, 0.5, 0.1307], ["N", 0.5, 0.8333, 0.1307], ["N", 0.5, 0.3333, 0.1307], ["N", 0.6667, 0.6667, 0.1307], ["N", 0.8333, 1.0, 0.1307], ["N", 0.6667, 0.1667, 0.1307], ["N", 0.8333, 0.5, 0.1307], ["N", 0.0, 0.8333, 0.1307], ["N", 1.0, 0.3333, 0.1307], ["Ga", 0.1667, 0.6667, 0.1745], ["Ga", 0.3333, 1.0, 0.1745], ["Ga", 0.1667, 0.1667, 0.1745], ["Ga", 0.3333, 0.5, 0.1745], ["Ga", 0.5, 0.8333, 0.1745], ["Ga", 0.5, 0.3333, 0.1745], ["Ga", 0.6667, 0.6667, 0.1745], ["Ga", 0.8333, 1.0, 0.1745], ["Ga", 0.6667, 0.1667, 0.1745], ["Ga", 0.8333, 0.5, 0.1745], ["Ga", 0.0, 0.8333, 0.1745], ["Ga", 1.0, 0.3333, 0.1745], ["N", 0.0, 0.5, 0.1889], ["N", 0.1667, 0.8333, 0.1889], ["N", 0.0, 0.0, 0.1889], ["N", 0.1667, 0.3333, 0.1889], ["N", 0.3333, 0.6667, 0.1889], ["N", 0.3333, 0.1667, 0.1889], ["N", 0.5, 0.5, 0.1889], ["N", 0.6667, 0.8333, 0.1889], ["N", 0.5, 0.0, 0.1889], ["N", 0.6667, 0.3333, 0.1889], ["N", 0.8333, 0.6667, 0.1889], ["N", 0.8333, 0.1667, 0.1889], ["Ga", 0.0, 0.5, 0.2327], ["Ga", 0.1667, 0.8333, 0.2327], ["Ga", 0.0, 0.0, 0.2327], ["Ga", 0.1667, 0.3333, 0.2327], ["Ga", 0.3333, 0.6667, 0.2327], ["Ga", 0.3333, 0.1667, 0.2327], ["Ga", 0.5, 0.5, 0.2327], ["Ga", 0.6667, 0.8333, 0.2327], ["Ga", 0.5, 0.0, 0.2327], ["Ga", 0.6667, 0.3333, 0.2327], ["Ga", 0.8333, 0.6667, 0.2327], ["Ga", 0.8333, 0.1667, 0.2327], ["N", 0.1667, 0.6667, 0.247], ["N", 0.3333, 1.0, 0.247], ["N", 0.1667, 0.1667, 0.247], ["N", 0.3333, 0.5, 0.247], ["N", 0.5, 0.8333, 0.247], ["N", 0.5, 0.3333, 0.247], ["N", 0.6667, 0.6667, 0.247], ["N", 0.8333, 1.0, 0.247], ["N", 0.6667, 0.1667, 0.247], ["N", 0.8333, 0.5, 0.247], ["N", 0.0, 0.8333, 0.247], ["N", 1.0, 0.3333, 0.247], ["H", 0.3333, 1.0, 0.2699], ["H", 0.1667, 0.1667, 0.2699], ["H", 0.3333, 0.5, 0.2699], ["H", 0.5, 0.8333, 0.2699], ["H", 0.6667, 0.6667, 0.2699], ["H", 0.6667, 0.1667, 0.2699], ["H", 0.8333, 0.5, 0.2699], ["H", 0.0, 0.8333, 0.2699], ["H", 1.0, 0.3333, 0.2699], ["O", 0.5424, 0.0233, 0.9622], ["O", 0.8253, 0.9328, 0.8545], ["Zr", 0.9026, 0.4502, 0.8722], ["Hf", 0.6908, 0.5286, 0.6972], ["O", 0.2348, 0.4584, 0.9039], ["O", 0.1372, 0.4165, 0.7207], ["Zr", 0.5779, 0.6858, 0.7593], ["O", 0.5781, 0.93, 0.8448], ["Zr", 0.9318, 0.9884, 0.8116], ["Zr", 0.5077, 0.1792, 0.6967], ["Hf", 0.2382, 0.9867, 0.9255], ["O", 0.7918, 0.7633, 0.7893], ["Zr", 0.212, 0.1219, 0.7575], ["O", 0.8616, 0.2635, 0.7346], ["O", 0.2776, 0.1127, 0.8902], ["O", 0.4999, 0.7019, 0.9108], ["O", 0.8228, 0.6204, 0.9578], ["O", 0.358, 0.6664, 0.9598], ["O", 0.1495, 0.8137, 0.9582], ["O", 0.6853, 0.6673, 0.8546], ["O", 0.7855, 0.8177, 0.9042], ["Zr", 0.2319, 0.9573, 0.8167], ["O", 0.3041, 0.3478, 0.8536], ["O", 0.2484, 0.151, 0.805], ["Hf", 0.0609, 0.6901, 0.6963], ["Hf", 0.9186, 0.7601, 0.7554], ["Zr", 0.2182, 0.4722, 0.8574], ["O", 0.5233, 0.497, 0.9608], ["O", 0.6627, 0.9934, 0.9078], ["O", 0.3217, 0.7032, 0.7729], ["O", 0.6358, 0.3567, 0.7259], ["O", 0.0109, 0.0393, 0.6678], ["O", 0.3204, 0.1263, 0.9574], ["Zr", 0.3593, 0.3629, 0.8086], ["Zr", 0.6614, 0.1717, 0.9298], ["Zr", 0.9893, 0.2166, 0.7026], ["O", 0.6482, 0.3482, 0.6699], ["O", 0.2354, 0.7602, 0.7204], ["O", 0.0572, 0.5574, 0.9027], ["Zr", 0.3197, 0.5014, 0.6923], ["O", 0.1156, 0.1485, 0.7199], ["Hf", 0.1546, 0.023, 0.6905], ["O", 0.3731, 0.9252, 0.9158], ["O", 0.1914, 0.367, 0.9572], ["O", 0.8218, 0.0321, 0.7222], ["O", 0.0092, 0.1714, 0.8326], ["O", 0.8241, 0.1502, 0.6712], ["O", 0.5072, 0.5017, 0.6754], ["Zr", 0.6913, 0.5722, 0.8152], ["O", 0.0635, 0.5135, 0.8407], ["O", 0.527, 0.0304, 0.6699], ["O", 0.8367, 0.3118, 0.91], ["Zr", 0.2125, 0.4895, 0.7626], ["O", 0.153, 0.8562, 0.6673], ["O", 0.3276, 0.1047, 0.722], ["O", 0.0217, 0.3414, 0.8766], ["O", 0.8474, 0.6535, 0.671], ["O", 0.7701, 0.2389, 0.8505], ["Zr", 0.0352, 0.3548, 0.9255], ["O", 0.5547, 0.7166, 0.8028], ["Zr", 0.4171, 0.7659, 0.8161], ["O", 0.4018, 0.5619, 0.7351], ["O", 0.0098, 0.493, 0.9578], ["O", 0.6993, 0.2295, 0.783], ["O", 0.0252, 0.4815, 0.7744], ["Zr", 0.0251, 0.6109, 0.8071], ["Zr", 0.8966, 0.7761, 0.8724], ["O", 0.402, 0.6646, 0.8567], ["O", 0.1651, 0.3326, 0.6696], ["O", 0.0172, 0.9811, 0.7706], ["O", 0.5146, 0.9573, 0.789], ["Zr", 0.6134, 0.7924, 0.8724], ["Zr", 0.6568, 0.9676, 0.6932], ["O", 0.4259, 0.0874, 0.8369], ["O", 0.3429, 0.6574, 0.6698], ["O", 0.3008, 0.9911, 0.7728], ["O", 0.8986, 0.5835, 0.727], ["Zr", 0.6047, 0.1083, 0.8226], ["O", 0.2484, 0.32, 0.7673], ["O", 0.2321, 0.7769, 0.8246], ["O", 0.067, 0.7798, 0.7838], ["O", 0.9633, 0.1399, 0.9079], ["O", 0.5406, 0.3803, 0.834], ["O", 0.0499, 0.8261, 0.9042], ["O", 0.8428, 0.1703, 0.9565], ["O", 0.5733, 0.8557, 0.7393], ["Zr", 0.8809, 0.1408, 0.8663], ["O", 0.0269, 0.533, 0.6705], ["O", 0.2713, 0.4928, 0.8098], ["O", 0.043, 0.8601, 0.7194], ["O", 0.7156, 0.6681, 0.7315], ["O", 0.8792, 0.5967, 0.8425], ["Hf", 0.3802, 0.5164, 0.9345], ["O", 0.4817, 0.4396, 0.9055], ["Zr", 0.8381, 0.9742, 0.935], ["Zr", 0.4816, 0.8475, 0.9357], ["Zr", 0.6508, 0.4615, 0.9307], ["O", 0.3424, 0.1546, 0.6677], ["O", 0.8231, 0.5404, 0.7857], ["Zr", 0.9975, 0.6528, 0.9333], ["O", 0.5529, 0.0587, 0.7267], ["O", 0.6606, 0.8561, 0.9604], ["O", 0.7896, 0.0313, 0.7941], ["O", 0.9879, 0.979, 0.959], ["O", 0.6659, 0.3234, 0.9593], ["O", 0.8196, 0.5638, 0.9004], ["O", 0.5355, 0.4924, 0.7831], ["Hf", 0.3786, 0.8865, 0.749], ["Zr", 0.7179, 0.0702, 0.7581], ["O", 0.0368, 0.8974, 0.8376], ["Zr", 0.8089, 0.3955, 0.7532], ["Zr", 0.4343, 0.2821, 0.875], ["O", 0.6567, 0.8282, 0.6686], ["O", 0.5844, 0.2751, 0.9034]]}, "structure_after_r2scan": {"lattice_angstrom": [[9.567, 5.524, 0.0], [-9.567, 5.524, 0.0], [0.0, 0.0, 44.643]], "sites_fractional": [["Ga", 0.0013, 0.5035, 0.6301], ["Ga", 0.1651, 0.837, 0.6269], ["Ga", 0.9955, 0.0034, 0.627], ["Ga", 0.163, 0.3309, 0.6281], ["Ga", 0.3328, 0.6698, 0.6287], ["Ga", 0.3335, 0.1684, 0.6264], ["Ga", 0.4994, 0.5005, 0.6308], ["Ga", 0.6646, 0.8322, 0.6275], ["Ga", 0.4999, 0.0043, 0.6281], ["Ga", 0.6659, 0.3376, 0.6289], ["Ga", 0.8352, 0.6678, 0.6294], ["Ga", 0.8301, 0.1666, 0.6293], ["N", 0.1671, 0.67, 0.6142], ["N", 0.3337, 0.001, 0.6133], ["N", 0.1666, 0.1681, 0.6131], ["N", 0.3336, 0.5005, 0.6152], ["N", 0.4986, 0.8362, 0.6142], ["N", 0.4993, 0.3373, 0.6141], ["N", 0.6657, 0.6646, 0.6152], ["N", 0.8287, 0.0011, 0.6134], ["N", 0.6668, 0.1715, 0.6144], ["N", 0.834, 0.5012, 0.6146], ["N", 0.9962, 0.8353, 0.6138], ["N", 0.9972, 0.3342, 0.6151], ["Ga", 0.1667, 0.6667, 0.5706], ["Ga", 0.3337, 0.9999, 0.5699], ["Ga", 0.1668, 0.1671, 0.5699], ["Ga", 0.334, 0.5, 0.571], ["Ga", 0.4995, 0.8338, 0.5705], ["Ga", 0.5004, 0.3346, 0.5705], ["Ga", 0.6665, 0.6657, 0.571], ["Ga", 0.8326, 0.0005, 0.5701], ["Ga", 0.6671, 0.1677, 0.5707], ["Ga", 0.8337, 0.5001, 0.5709], ["Ga", 0.9989, 0.8332, 0.5703], ["Ga", 0.9993, 0.3336, 0.571], ["N", 0.0, 0.5, 0.556], ["N", 0.1667, 0.8333, 0.556], ["N", 0.0, 0.0, 0.556], ["N", 0.1667, 0.3333, 0.556], ["N", 0.3333, 0.6667, 0.556], ["N", 0.3333, 0.1667, 0.556], ["N", 0.5, 0.5, 0.556], ["N", 0.6667, 0.8333, 0.556], ["N", 0.5, 0.0, 0.556], ["N", 0.6667, 0.3333, 0.556], ["N", 0.8333, 0.6667, 0.556], ["N", 0.8333, 0.1667, 0.556], ["Ga", 0.0, 0.5, 0.5121], ["Ga", 0.1667, 0.8333, 0.5121], ["Ga", 0.0, 0.0, 0.5121], ["Ga", 0.1667, 0.3333, 0.5121], ["Ga", 0.3333, 0.6667, 0.5121], ["Ga", 0.3333, 0.1667, 0.5121], ["Ga", 0.5, 0.5, 0.5121], ["Ga", 0.6667, 0.8333, 0.5121], ["Ga", 0.5, 0.0, 0.5121], ["Ga", 0.6667, 0.3333, 0.5121], ["Ga", 0.8333, 0.6667, 0.5121], ["Ga", 0.8333, 0.1667, 0.5121], ["N", 0.1667, 0.6667, 0.4978], ["N", 0.3333, 1.0, 0.4978], ["N", 0.1667, 0.1667, 0.4978], ["N", 0.3333, 0.5, 0.4978], ["N", 0.5, 0.8333, 0.4978], ["N", 0.5, 0.3333, 0.4978], ["N", 0.6667, 0.6667, 0.4978], ["N", 0.8333, 1.0, 0.4978], ["N", 0.6667, 0.1667, 0.4978], ["N", 0.8333, 0.5, 0.4978], ["N", 0.0, 0.8333, 0.4978], ["N", 1.0, 0.3333, 0.4978], ["Ga", 0.1667, 0.6667, 0.454], ["Ga", 0.3333, 1.0, 0.454], ["Ga", 0.1667, 0.1667, 0.454], ["Ga", 0.3333, 0.5, 0.454], ["Ga", 0.5, 0.8333, 0.454], ["Ga", 0.5, 0.3333, 0.454], ["Ga", 0.6667, 0.6667, 0.454], ["Ga", 0.8333, 1.0, 0.454], ["Ga", 0.6667, 0.1667, 0.454], ["Ga", 0.8333, 0.5, 0.454], ["Ga", 0.0, 0.8333, 0.454], ["Ga", 1.0, 0.3333, 0.454], ["N", 0.0, 0.5, 0.4396], ["N", 0.1667, 0.8333, 0.4396], ["N", 0.0, 0.0, 0.4396], ["N", 0.1667, 0.3333, 0.4396], ["N", 0.3333, 0.6667, 0.4396], ["N", 0.3333, 0.1667, 0.4396], ["N", 0.5, 0.5, 0.4396], ["N", 0.6667, 0.8333, 0.4396], ["N", 0.5, 0.0, 0.4396], ["N", 0.6667, 0.3333, 0.4396], ["N", 0.8333, 0.6667, 0.4396], ["N", 0.8333, 0.1667, 0.4396], ["Ga", 0.0, 0.5, 0.3958], ["Ga", 0.1667, 0.8333, 0.3958], ["Ga", 0.0, 0.0, 0.3958], ["Ga", 0.1667, 0.3333, 0.3958], ["Ga", 0.3333, 0.6667, 0.3958], ["Ga", 0.3333, 0.1667, 0.3958], ["Ga", 0.5, 0.5, 0.3958], ["Ga", 0.6667, 0.8333, 0.3958], ["Ga", 0.5, 0.0, 0.3958], ["Ga", 0.6667, 0.3333, 0.3958], ["Ga", 0.8333, 0.6667, 0.3958], ["Ga", 0.8333, 0.1667, 0.3958], ["N", 0.1667, 0.6667, 0.3814], ["N", 0.3333, 1.0, 0.3814], ["N", 0.1667, 0.1667, 0.3814], ["N", 0.3333, 0.5, 0.3814], ["N", 0.5, 0.8333, 0.3814], ["N", 0.5, 0.3333, 0.3814], ["N", 0.6667, 0.6667, 0.3814], ["N", 0.8333, 1.0, 0.3814], ["N", 0.6667, 0.1667, 0.3814], ["N", 0.8333, 0.5, 0.3814], ["N", 0.0, 0.8333, 0.3814], ["N", 1.0, 0.3333, 0.3814], ["H", 0.3333, 1.0, 0.3586], ["H", 0.1667, 0.1667, 0.3586], ["H", 0.3333, 0.5, 0.3586], ["H", 0.5, 0.8333, 0.3586], ["H", 0.6667, 0.6667, 0.3586], ["H", 0.6667, 0.1667, 0.3586], ["H", 0.8333, 0.5, 0.3586], ["H", 0.0, 0.8333, 0.3586], ["H", 1.0, 0.3333, 0.3586], ["Ga", 0.9995, 0.4949, 0.9997], ["Ga", 0.1672, 0.83, 0.9992], ["Ga", 0.0013, 0.9961, 0.9994], ["Ga", 0.1679, 0.3332, 0.9988], ["Ga", 0.3332, 0.6644, 0.0019], ["Ga", 0.3315, 0.1612, 0.9975], ["Ga", 0.503, 0.4984, 0.0021], ["Ga", 0.6659, 0.8341, 0.0012], ["Ga", 0.5065, 0.0047, 0.0031], ["Ga", 0.6668, 0.3304, 0.9999], ["Ga", 0.8315, 0.6616, 0.9994], ["Ga", 0.8378, 0.1666, 0.9988], ["N", 0.1657, 0.6636, 0.0141], ["N", 0.3333, 0.9968, 0.014], ["N", 0.1676, 0.1658, 0.013], ["N", 0.3352, 0.4982, 0.0147], ["N", 0.4991, 0.8326, 0.0155], ["N", 0.4983, 0.3276, 0.0139], ["N", 0.6693, 0.6679, 0.0144], ["N", 0.8355, 0.9995, 0.0144], ["N", 0.6745, 0.1708, 0.0152], ["N", 0.833, 0.4965, 0.0142], ["N", 0.9998, 0.8282, 0.0137], ["N", 0.0028, 0.332, 0.0143], ["Ga", 0.166, 0.6664, 0.058], ["Ga", 0.3326, 0.9996, 0.0579], ["Ga", 0.167, 0.1669, 0.0572], ["Ga", 0.3329, 0.4991, 0.0583], ["Ga", 0.4999, 0.8332, 0.0588], ["Ga", 0.4994, 0.3315, 0.0578], ["Ga", 0.6678, 0.6674, 0.0582], ["Ga", 0.8342, 0.0007, 0.0579], ["Ga", 0.669, 0.1683, 0.0585], ["Ga", 0.8333, 0.4994, 0.0579], ["Ga", 0.9998, 0.8326, 0.0576], ["Ga", 0.0004, 0.333, 0.0578], ["N", 0.0, 0.5, 0.0725], ["N", 0.1667, 0.8333, 0.0725], ["N", 0.0, 0.0, 0.0725], ["N", 0.1667, 0.3333, 0.0725], ["N", 0.3333, 0.6667, 0.0725], ["N", 0.3333, 0.1667, 0.0725], ["N", 0.5, 0.5, 0.0725], ["N", 0.6667, 0.8333, 0.0725], ["N", 0.5, 0.0, 0.0725], ["N", 0.6667, 0.3333, 0.0725], ["N", 0.8333, 0.6667, 0.0725], ["N", 0.8333, 0.1667, 0.0725], ["Ga", 0.0, 0.5, 0.1164], ["Ga", 0.1667, 0.8333, 0.1164], ["Ga", 0.0, 0.0, 0.1164], ["Ga", 0.1667, 0.3333, 0.1164], ["Ga", 0.3333, 0.6667, 0.1164], ["Ga", 0.3333, 0.1667, 0.1164], ["Ga", 0.5, 0.5, 0.1164], ["Ga", 0.6667, 0.8333, 0.1164], ["Ga", 0.5, 0.0, 0.1164], ["Ga", 0.6667, 0.3333, 0.1164], ["Ga", 0.8333, 0.6667, 0.1164], ["Ga", 0.8333, 0.1667, 0.1164], ["N", 0.1667, 0.6667, 0.1307], ["N", 0.3333, 1.0, 0.1307], ["N", 0.1667, 0.1667, 0.1307], ["N", 0.3333, 0.5, 0.1307], ["N", 0.5, 0.8333, 0.1307], ["N", 0.5, 0.3333, 0.1307], ["N", 0.6667, 0.6667, 0.1307], ["N", 0.8333, 1.0, 0.1307], ["N", 0.6667, 0.1667, 0.1307], ["N", 0.8333, 0.5, 0.1307], ["N", 0.0, 0.8333, 0.1307], ["N", 1.0, 0.3333, 0.1307], ["Ga", 0.1667, 0.6667, 0.1745], ["Ga", 0.3333, 1.0, 0.1745], ["Ga", 0.1667, 0.1667, 0.1745], ["Ga", 0.3333, 0.5, 0.1745], ["Ga", 0.5, 0.8333, 0.1745], ["Ga", 0.5, 0.3333, 0.1745], ["Ga", 0.6667, 0.6667, 0.1745], ["Ga", 0.8333, 1.0, 0.1745], ["Ga", 0.6667, 0.1667, 0.1745], ["Ga", 0.8333, 0.5, 0.1745], ["Ga", 0.0, 0.8333, 0.1745], ["Ga", 1.0, 0.3333, 0.1745], ["N", 0.0, 0.5, 0.1889], ["N", 0.1667, 0.8333, 0.1889], ["N", 0.0, 0.0, 0.1889], ["N", 0.1667, 0.3333, 0.1889], ["N", 0.3333, 0.6667, 0.1889], ["N", 0.3333, 0.1667, 0.1889], ["N", 0.5, 0.5, 0.1889], ["N", 0.6667, 0.8333, 0.1889], ["N", 0.5, 0.0, 0.1889], ["N", 0.6667, 0.3333, 0.1889], ["N", 0.8333, 0.6667, 0.1889], ["N", 0.8333, 0.1667, 0.1889], ["Ga", 0.0, 0.5, 0.2327], ["Ga", 0.1667, 0.8333, 0.2327], ["Ga", 0.0, 0.0, 0.2327], ["Ga", 0.1667, 0.3333, 0.2327], ["Ga", 0.3333, 0.6667, 0.2327], ["Ga", 0.3333, 0.1667, 0.2327], ["Ga", 0.5, 0.5, 0.2327], ["Ga", 0.6667, 0.8333, 0.2327], ["Ga", 0.5, 0.0, 0.2327], ["Ga", 0.6667, 0.3333, 0.2327], ["Ga", 0.8333, 0.6667, 0.2327], ["Ga", 0.8333, 0.1667, 0.2327], ["N", 0.1667, 0.6667, 0.247], ["N", 0.3333, 1.0, 0.247], ["N", 0.1667, 0.1667, 0.247], ["N", 0.3333, 0.5, 0.247], ["N", 0.5, 0.8333, 0.247], ["N", 0.5, 0.3333, 0.247], ["N", 0.6667, 0.6667, 0.247], ["N", 0.8333, 1.0, 0.247], ["N", 0.6667, 0.1667, 0.247], ["N", 0.8333, 0.5, 0.247], ["N", 0.0, 0.8333, 0.247], ["N", 1.0, 0.3333, 0.247], ["H", 0.3333, 1.0, 0.2699], ["H", 0.1667, 0.1667, 0.2699], ["H", 0.3333, 0.5, 0.2699], ["H", 0.5, 0.8333, 0.2699], ["H", 0.6667, 0.6667, 0.2699], ["H", 0.6667, 0.1667, 0.2699], ["H", 0.8333, 0.5, 0.2699], ["H", 0.0, 0.8333, 0.2699], ["H", 1.0, 0.3333, 0.2699], ["O", 0.549, 0.0277, 0.9629], ["O", 0.8103, 0.9282, 0.8542], ["Zr", 0.878, 0.4405, 0.8728], ["Hf", 0.6812, 0.5282, 0.6974], ["O", 0.2169, 0.4583, 0.9044], ["O", 0.1241, 0.4172, 0.7203], ["Zr", 0.56, 0.6818, 0.7595], ["O", 0.5638, 0.9262, 0.8446], ["Zr", 0.9161, 0.9859, 0.8118], ["Zr", 0.4977, 0.1788, 0.6969], ["Hf", 0.2336, 0.9883, 0.9254], ["O", 0.7753, 0.7624, 0.7887], ["Zr", 0.1981, 0.1205, 0.7575], ["O", 0.8484, 0.2639, 0.7348], ["O", 0.2624, 0.1126, 0.8908], ["O", 0.4876, 0.7013, 0.9111], ["O", 0.8138, 0.6197, 0.9581], ["O", 0.3524, 0.6706, 0.9602], ["O", 0.1524, 0.8126, 0.9572], ["O", 0.67, 0.664, 0.8558], ["O", 0.7781, 0.8182, 0.9046], ["Zr", 0.2163, 0.9528, 0.8162], ["O", 0.281, 0.3464, 0.8536], ["O", 0.2359, 0.1499, 0.8048], ["Hf", 0.0491, 0.6877, 0.6966], ["Hf", 0.9034, 0.7598, 0.7551], ["Zr", 0.1979, 0.4733, 0.8582], ["O", 0.5127, 0.5, 0.9607], ["O", 0.6572, 0.9903, 0.9074], ["O", 0.3214, 0.7012, 0.7719], ["O", 0.6232, 0.3557, 0.7258], ["O", 0.0046, 0.0368, 0.6672], ["O", 0.3152, 0.1272, 0.9572], ["Zr", 0.3381, 0.3624, 0.8085], ["Zr", 0.6215, 0.1611, 0.9261], ["Zr", 0.9781, 0.2173, 0.7032], ["O", 0.6407, 0.3474, 0.67], ["O", 0.2216, 0.7549, 0.7213], ["O", 0.0353, 0.5485, 0.9029], ["Zr", 0.3104, 0.5006, 0.6922], ["O", 0.104, 0.1475, 0.7198], ["Hf", 0.1457, 0.0221, 0.6906], ["O", 0.3996, 0.9649, 0.9165], ["O", 0.1825, 0.367, 0.9576], ["O", 0.8123, 0.0337, 0.7223], ["O", 0.9904, 0.1674, 0.8327], ["O", 0.8166, 0.1492, 0.6711], ["O", 0.4992, 0.5014, 0.675], ["Zr", 0.6695, 0.5736, 0.8152], ["O", 0.0409, 0.5096, 0.8415], ["O", 0.5204, 0.03, 0.6699], ["O", 0.812, 0.2952, 0.9106], ["Zr", 0.1951, 0.4888, 0.7623], ["O", 0.1461, 0.8545, 0.6678], ["O", 0.3178, 0.1089, 0.7223], ["O", 0.001, 0.337, 0.8771], ["O", 0.8384, 0.6519, 0.6711], ["O", 0.7508, 0.2331, 0.8508], ["Zr", 0.015, 0.3465, 0.9264], ["O", 0.5399, 0.7037, 0.8048], ["Zr", 0.4026, 0.7599, 0.8163], ["O", 0.388, 0.5563, 0.7348], ["O", 0.9979, 0.4908, 0.9582], ["O", 0.684, 0.2257, 0.7829], ["O", 0.01, 0.484, 0.7746], ["Zr", 0.0029, 0.6076, 0.808], ["Zr", 0.8839, 0.7734, 0.8728], ["O", 0.3853, 0.6635, 0.8575], ["O", 0.1579, 0.3319, 0.6696], ["O", 0.0035, 0.9791, 0.7708], ["O", 0.5017, 0.9519, 0.7886], ["Zr", 0.6003, 0.7913, 0.8726], ["Zr", 0.6462, 0.9639, 0.6932], ["O", 0.4095, 0.0811, 0.8361], ["O", 0.3383, 0.659, 0.6698], ["O", 0.2836, 0.9846, 0.7724], ["O", 0.8841, 0.5822, 0.727], ["Zr", 0.589, 0.1037, 0.8224], ["O", 0.2249, 0.3175, 0.7679], ["O", 0.2179, 0.7714, 0.8233], ["O", 0.0477, 0.7749, 0.7839], ["O", 0.9569, 0.1358, 0.9069], ["O", 0.518, 0.3815, 0.834], ["O", 0.0447, 0.8233, 0.9039], ["O", 0.8611, 0.1703, 0.9575], ["O", 0.5643, 0.8549, 0.7383], ["Zr", 0.8641, 0.1354, 0.867], ["O", 0.0199, 0.5338, 0.6704], ["O", 0.2511, 0.4942, 0.8101], ["O", 0.0313, 0.8591, 0.7194], ["O", 0.6987, 0.6656, 0.7316], ["O", 0.8581, 0.5923, 0.843], ["Hf", 0.3638, 0.5139, 0.9345], ["O", 0.4646, 0.4396, 0.9059], ["Zr", 0.838, 0.9779, 0.9356], ["Zr", 0.4834, 0.8496, 0.9369], ["Zr", 0.638, 0.4645, 0.9307], ["O", 0.3345, 0.152, 0.6676], ["O", 0.8015, 0.5355, 0.7863], ["Zr", 0.9876, 0.6516, 0.9333], ["O", 0.5379, 0.0562, 0.7271], ["O", 0.6562, 0.8551, 0.9603], ["O", 0.7761, 0.0302, 0.7939], ["O", 0.9859, 0.9725, 0.9586], ["O", 0.6484, 0.3188, 0.9576], ["O", 0.8072, 0.5629, 0.9011], ["O", 0.5147, 0.4864, 0.7825], ["Hf", 0.3669, 0.8841, 0.7493], ["Zr", 0.7056, 0.0695, 0.7578], ["O", 0.0225, 0.8932, 0.8374], ["Zr", 0.7931, 0.3936, 0.7539], ["Zr", 0.4129, 0.2854, 0.8746], ["O", 0.6541, 0.8303, 0.6684], ["O", 0.5706, 0.2833, 0.9009]]}, "definitions": "The barrier for holes is the channel's valence edge less the insulator's, and that for electrons is the insulator's conduction edge less the channel's. By our own rule, the glass's valence edge passes over one filled level for every 20 anions, which in oxides usually puts it 0.2 to 0.7 eV under the highest, and with nitrogen can put it further. Its conduction edge passes over up to as many empty levels that are spread over fewer than ten atoms.", "notes_on_the_results": {"known_limit": "Against 12 measured cases on GaN and SiC, ten of this method's conduction edges were within about 0.8 eV, as often high as low. MgO's was about 3 eV too low, and that of an oxide of Al and Ti 1.5 eV too high. So a change in the barrier for electrons between insulators was no better than predicting none. "}, "run_times": ["r²SCAN and HSE06 on the channel's crystal (4 atoms): 11 s on 16 vCPUs (Intel Xeon).", "melt, quench and vibrations of the glass with PET-MAD, 6 runs (105 atoms): 776 to 2,480 s each on 4 vCPUs (AMD EPYC, Intel Xeon).", "r²SCAN relaxation of the glass in the DFT code, 6 runs (105 atoms): 126 to 591 s each on 16 vCPUs (AMD EPYC, Intel Xeon).", "levels of the glass in the DFT code, once with HSE06 and twice with dielectric-dependent PBE0, 6 runs (105 atoms): 230 to 538 s each on 16 vCPUs (AMD EPYC, Intel Xeon).", "melt and quench of the insulator on the channel with PET-MAD, 10 runs (282 atoms): 993 to 2,951 s each on 16 vCPUs (AMD EPYC).", "r²SCAN relaxation of the stack in the DFT code, 10 runs (372 atoms): 330 to 698 s each on 16 vCPUs (AMD EPYC, Intel Xeon)."]}